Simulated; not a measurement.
{"formula": "Sc3S4", "space_group": "Cmmm", "property": "electric field gradients and quadrupole couplings", "method": {"name": "r²SCAN", "program": "dft", "known_error": "In our tests on 74 crystals, 83 quadrupole couplings of various elements lay typically 10% from the measured ones, and within 25% four times in five, though small ones can be far off."}, "notes": ["The gradients are for atoms at rest. Vzz is the tensor's principal value of largest size. A coupling is the size of eQVzz/h, for the isotope's tabulated quadrupole moment Q (Stone, IAEA, INDC(NDS)-0833, 2021). A site's number counts its element's sites in the structure's order."], "caution": "Some of these results are doubtful; see the notes after them.", "values": {"sites": {"Sc1": {"Vzz_1e21_V_per_m2": 0.97, "asymmetry": 0.07, "Vzz_axis": "along b (towards a neighbouring S)", "isotope": "45Sc", "quadrupole_coupling_size_MHz": 5.16, "highest_NQR_line_MHz": 1.11}, "Sc2": {"Vzz_1e21_V_per_m2": -1.27, "asymmetry": 0.06, "Vzz_axis": "towards a neighbouring S", "isotope": "45Sc", "quadrupole_coupling_size_MHz": 6.74, "highest_NQR_line_MHz": 1.44}, "S1": {"Vzz_1e21_V_per_m2": 1.89, "asymmetry": 0.31, "isotope": "33S", "quadrupole_coupling_size_MHz": 3.18, "highest_NQR_line_MHz": 1.61}, "S2": {"Vzz_1e21_V_per_m2": -2.47, "asymmetry": 0.08, "isotope": "33S", "quadrupole_coupling_size_MHz": 4.15, "highest_NQR_line_MHz": 2.08}}}, "structure": {"cell": {"a": 7.402, "b": 10.25, "c": 3.679}, "sites": [["Sc", "2a", 0, 0, 0], ["Sc", "4f", 0.25, 0.25, 0.5], ["S", "4h", 0.2425, 0, 0.5], ["S", "4i", 0, 0.2527, 0]], "relaxed_in": "r²SCAN", "starting_structure": "a calculated one from the Alexandria database"}, "ground_state": {"method": "r²SCAN", "program": "dft", "energy_above_hull_meV_per_atom": 6, "magnetic_order": "none"}, "notes_on_the_results": {"notes": ["At Sc2, a coarser mesh of k-points changes the gradient by 6%.", "At S1 and S2, a coarser mesh of k-points may change the gradient by up to a quarter, or by 0.04 × 10²¹ V/m² where it is small.", "The remaining notes are on the crystal's structure and ground state.", "The crystal lies 6 meV per atom above another structure of this formula, one built by analogy with a form of Sc₃Se₂S₂, in space group C2/m."]}, "run_times": {"this_property": ["r²SCAN single point with electric field gradients, 2 runs (7 atoms): 9 s (1,400 k-points) and 14 s (2,662 k-points) on 16 vCPUs (AMD EPYC)."]}}